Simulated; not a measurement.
{"formula": "LiSrAlF6", "space_group": "P-31c", "property": "spin–orbit splittings at the band edges", "method": {"name": "r²SCAN with spin–orbit coupling", "program": "dft", "known_error": "In our tests on 11 semiconductors with no atom heavier than tellurium, r²SCAN's split-off energies were typically 5% under the measured ones (in Carrier and Wei, arXiv:cond-mat/0403409), while its gaps are usually too narrow, and its spin splittings have had only one test against measurement (Sakano et al., arXiv:1205.3005)."}, "notes": ["The bands, and so the gap, were made self-consistent with spin–orbit coupling, with no atom moved.", "The crystal has an inversion, which with time reversal keeps every level twofold, so no band's spins are split.", "Coordinates of k are in the reciprocal axes of the conventional cell.", "The remaining notes are on the crystal's structure and ground state.", "The gap of a halide in r²SCAN is typically 25 to 35% too narrow, by our tests."], "values": {"r²SCAN_gap_without_the_coupling_eV": 8.35, "r²SCAN_gap_with_the_coupling_eV": 8.35, "valence_top_at": "near k = (0.21, 0.21, 0.37)", "conduction_bottom_at": "Γ", "valence_spin_splitting_meV": 0, "valence_spin_splitting_coefficient_α_eV_Å": 0, "conduction_spin_splitting_meV": 0, "conduction_spin_splitting_coefficient_α_eV_Å": 0}, "measured": ["Measured: optical gap 10.4 eV (optical absorption edge)."], "structure": {"cell": {"a": 5.06, "c": 10.293}, "sites": [["Li", "2c", "1/3", "2/3", 0.25], ["Sr", "2b", 0, 0, 0], ["Al", "2d", "2/3", "1/3", 0.25], ["F", "12i", 0.029, 0.3862, 0.6491]], "relaxed_in": "r²SCAN", "starting_structure": "a calculated one from the Materials Project"}, "ground_state": {"method": "r²SCAN", "program": "dft", "energy_above_hull_meV_per_atom": 0, "magnetic_order": "none"}, "notes_on_the_results": {"notes": ["Without the coupling, neither edge is a threefold level that lies clear of the other bands, so no split-off energy is given.", "The remaining notes are on the crystal's structure and ground state.", "The crystal's relaxation began in space group P2_1/c with 36 atoms in the primitive cell, and ended within 0.03 Å of the higher symmetry of space group P-31c."]}, "run_times": {"this_property": ["r²SCAN+SOC single point with band energies (18 atoms, 48 k-points, with a search for the band edges over many further k-points): 20 s on 16 vCPUs (AMD EPYC)."]}}